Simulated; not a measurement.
{"formula": "Zr6NbZn5", "space_group": "Immm", "property": "plasma frequency and Fermi velocity", "method": {"name": "r²SCAN", "program": "The DFT code and BoltzTraP2 26.3.1", "known_error": "In our tests on 28 metals, its plasma frequencies missed the measured ones by 13% in the median and were mostly too high, most of all in the magnets Fe and FeSn, at 1.7 and 2.6 times the measured."}, "notes": ["BoltzTraP2 interpolated the bands from 1173 irreducible k-points. The sums over the Fermi surface are at 300 K, without spin–orbit coupling. The plasma frequency is Drude's, unscreened. All electrons are taken to have one mean free path λ, which isn't calculated. Correlations that make electrons heavier are left out."], "values": {"plasma_frequency_eV": 2.58, "rms_fermi_velocity_1e5_m_per_s": 2.34, "resistivity_times_mean_free_path_1e-16_ohm_m2": 18.1, "lowest_plasma_frequency_eV": 2.46, "highest_plasma_frequency_eV": 2.65, "resistivity_times_mean_free_path_along_best_axis_1e-16_ohm_m2": 17.1, "resistivity_times_mean_free_path_along_worst_axis_1e-16_ohm_m2": 19.8}, "structure": {"cell": {"a": 4.749, "b": 6.659, "c": 14.24}, "sites": [["Zr", "4g", 0, 0.253, 0], ["Zr", "8l", 0, 0.2495, 0.333], ["Nb", "2b", 0, 0.5, 0.5], ["Zn", "2c", 0.5, 0.5, 0], ["Zn", "4i", 0, 0, 0.1624], ["Zn", "4j", 0.5, 0, 0.3321]], "relaxed_in": "r²SCAN", "starting_structure": "a calculated one from the Alexandria database"}, "ground_state": {"method": "r²SCAN", "program": "dft", "energy_above_hull_meV_per_atom": 24, "magnetic_order": "none"}, "notes_on_the_results": {"notes": ["The plasma frequency is 2.65 eV along a, 2.64 along b and 2.46 along c, with a root mean square of 2.58. On their own k-mesh, these sums have 0.88 states per eV and atom at the Fermi level.", "The resistivity times λ is 17.1 × 10⁻¹⁶ Ω m² along a, 17.6 along b and 19.8 along c, with a harmonic mean of 18.1."]}, "run_times": {"this_property": ["r²SCAN single point with band energies, 7 runs (12 atoms, 192 k-points): from 8 s (bands at 65 k-points) to 41 s (bands at 1,173 k-points) on 16 vCPUs (AMD EPYC), summing to 2.6 min.", "BoltzTraP2, band interpolation and Boltzmann transport, 4 runs (12 atoms, 8 bands): from 3 s (65 irreducible k-points) to 9 s (1,173 irreducible k-points) on 4 vCPUs (Intel Xeon), summing to 20 s.", "Together these used 43 vCPU-minutes."]}}